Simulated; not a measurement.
{"formula": "Sc2RhGa2", "space_group": "C2/m", "property": "Bader charges", "method": {"name": "r²SCAN, with Bader's analysis of the density", "program": "our DFT code", "known_error": "In our tests on over 100 crystals, our DFT code's and VASP's mean charges of an element differed by 0.01 e in the median, and by about 0.3 e at most, in perchlorates, where our DFT code's match a calculation with all the electrons."}, "notes": ["Sites are numbered by element in the order of the structure's list, and are given only where an element's atoms differ by 0.05 e or more.", "A Bader charge is not an oxidation state: in a salt it's usually smaller, and in an alloy it also counts how the atoms share the space.", "Our own script averages the atoms' charges, and gives any maximum of the density on a bond between two like atoms of a non-metal or metalloid to those atoms.", "Electrons between the atoms, as in an electride, count as an atom's unless the density has a maximum there."], "caution": "The crystal's structure or ground state is in some doubt; see the notes after the results.", "values": {"mean_charges_e": {"Sc": 1.56, "Rh": -1.55, "Ga": -0.79}, "charges_of_unlike_sites_e": {"Ga1": -0.31, "Ga2": -1.26}, "mean_basin_volumes_Å3": {"Sc": 12.0, "Rh": 23.8, "Ga": 21.9}}, "structure": {"cell": {"a": 10.345, "b": 3.837, "c": 10.185, "beta": 115.12}, "sites": [["Sc", "4i", 0.003, 0, 0.3251], ["Sc", "4i", 0.189, 0, 0.1225], ["Rh", "4i", 0.2896, 0, 0.668], ["Ga", "4i", 0.3603, 0, 0.449], ["Ga", "4i", 0.467, 0, 0.1074]], "relaxed_in": "r²SCAN", "starting_structure": "a calculated one from the Alexandria database"}, "ground_state": {"method": "r²SCAN", "program": "our DFT code", "energy_above_hull_meV_per_atom": 63, "magnetic_order": "none"}, "notes_on_the_results": {"notes": ["The remaining notes are on the crystal's structure and ground state.", "Started from a learned potential's guess instead, DFT relaxes the crystal into another form, with space group C2/m and 18.33 Å³ per atom, which is 3 meV per atom lower."]}, "run_times": {"this_property": ["Our DFT code, r²SCAN single point with Bader charges (10 atoms, 540 k-points): 13 s on 16 vCPUs (AMD EPYC)."]}}